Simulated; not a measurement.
{"formula": "CsPaMoO6", "space_group": "Imma", "property": "refractive index and optical absorption", "method": {"name": "r²SCAN by independent particles, moved to HSE06's gap, without excitons, local fields, phonons or spin–orbit coupling", "program": "dft", "known_error": "In our tests on 54 crystals with direct gaps over 1.2 eV, it missed the refractive index measured below the gap by 3% on average, while Abbe numbers were about a quarter too high, and absorption near the edge was often only half the measured."}, "notes": ["If p, d or f levels of Pa form a band edge, spin–orbit coupling mixes them, which can brighten a weak or forbidden transition, though not one that parity forbids, and can shrink the spread between polarisations. r²SCAN misplaces the f levels of Pa, so the transitions from or to them are unreliable.", "The onsets share the error of HSE06's gap. In our three tests on gaps that end in an empty f level, HSE06 without spin–orbit coupling lay 0 to 1.1 eV above the measured optical gap.", "Coordinates of k are in the reciprocal axes of the conventional cell.", "The remaining notes are on the crystal's structure and ground state.", "Few compounds of Pa have been made, so a missing competing phase is likelier than usual.", "Where empty 5f levels set the gap, that in r²SCAN can be far narrower than a hybrid functional's, and we haven't tested it against measurement.", "With spin–orbit coupling a gap in r²SCAN is usually too narrow, so it needn't be nearer the real one than the gap without."], "caution": "Some of these results are doubtful; see the notes after them.", "values": {"refractive_index_at_long_wavelengths": 2.18, "electronic_permittivity": 4.75, "refractive_index_at_589_nm": 2.31, "refractive_index_at_589_nm_by_polarisation": {"along a": 2.33, "along b": 2.29, "along c": 2.3}, "birefringence_at_long_wavelengths": 0.019, "birefringence_at_589_nm": 0.041, "abbe_number": null, "onset_of_direct_absorption_at_1_per_μm_eV": 3.19, "onset_above_band_gap_eV": 0.53, "onset_of_direct_absorption_at_10_per_μm_eV": 3.55, "direct_absorption_at_589_nm_per_μm": 0, "efficiency_of_an_ideal_solar_cell_0.5_μm_thick_by_direct_absorption_percent": 4.0}, "structure": {"cell": {"a": 7.445, "b": 7.907, "c": 10.846}, "sites": [["Cs", "4e", 0, 0.25, 0.6118], ["Pa", "4a", 0, 0, 0], ["Mo", "4c", 0.25, 0.25, 0.25], ["O", "4e", 0, 0.25, 0.292], ["O", "4e", 0, 0.25, 0.9229], ["O", "16j", 0.2076, 0.0791, 0.1299]], "relaxed_in": "r²SCAN", "starting_structure": "a calculated one from the Alexandria database"}, "ground_state": {"method": "r²SCAN", "program": "dft", "energy_above_hull_meV_per_atom": 78, "magnetic_order": "none"}, "notes_on_the_results": {"notes": ["Every transition is moved up by 0.90 eV, which makes the least direct gap 2.67 eV, as in HSE06. That is also its band gap, to within 0.02 eV.", "The transition across r²SCAN's least direct gap, at the zone-boundary point k = (0, 0, 1), is forbidden or nearly so: its Kane energy 2|p|²/m is under 0.01 eV. The first transition at that point whose mean Kane energy is 1 eV or more lies 0.88 eV higher.", "Direct absorption that is under 1 per μm, but can still matter in a thick piece, begins at the least direct gap of 2.67 eV.", "Some polarisation reaches 1 per μm at 3.09 eV, and at 3.37 eV all of them do, a spread of 0.28 eV. By axis, it is first reached at 3.17 eV along a, 3.37 eV along b and 3.09 eV along c.", "Up to 10 eV, the mean ε₂, smoothed by 0.1 eV, has a peak of 9.2 at 4.4 eV.", "The mean index rises by 0.1186 from 656 to 486 nm, for an Abbe number of 11.0, which doesn't count, since the crystal absorbs at or near those wavelengths.", "Sunlight (AM1.5G) offers 4.5 mA/cm² above the band gap of 2.65 eV, of which a film 500 nm thick on a mirror, with no reflection at its front, absorbs 1.9. With only the radiative loss of a perfect absorber with that gap, a film's efficiency would be 4.0%.", "Spin–orbit coupling, which is left out, narrows the least direct gap by 0.16 eV, and may move the onsets by as much."]}, "run_times": {"this_property": ["HSE06 single point with band energies (18 atoms, 3×3×3 k-mesh, bands at 7 k-points): 1.8 min on 16 vCPUs (Intel Xeon).", "r²SCAN single point with independent-particle optics (18 atoms, 72 k-points, 36-point k-mesh for the optics, 170 bands, k·p interpolation between the k-points): 3.0 min on 4 vCPUs (Intel Xeon).", "r²SCAN single point with independent-particle optics (18 atoms, 72 k-points, 1 k-point for the optics, 62 empty bands): 46 s on 4 vCPUs (Intel Xeon).", "Together these used 44 vCPU-minutes."]}}